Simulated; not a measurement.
{"formula": "InCrSnCl6", "space_group": "P312", "property": "band gap", "method": {"name": "HSE06, without phonons or spin–orbit coupling, but for the values that name the coupling", "program": "dft", "known_error": "In our tests on 44 magnetic insulators of 3d metals, HSE06 missed the measured gap, mostly an edge of absorption, by 0.7 eV on average, and was usually too wide."}, "notes": ["Whether the gap is direct is judged in the zone of the magnetic cell, which is twice as large as the crystal's primitive cell and folds its bands.", "That is with the moments along c, and is only an estimate, since a magnet's band edges may be other states in the two methods.", "The remaining notes are on the crystal's structure and ground state.", "r²SCAN+U+rVV10 can choose the wrong magnetic order, or give one to a crystal that really has none."], "values": {"band_gap_eV": 2.09, "gap_type": "indirect", "least_direct_gap_eV": 2.15, "band_gap_with_spin_orbit_eV": 2.08, "sizes_of_the_largest_moments_within_atomic_spheres_μB": {"Cr": 2.78}}, "structure": {"cell": {"a": 6.859, "c": 6.34}, "sites": [["In", "1a", 0, 0, 0], ["Cr", "1d", "1/3", "2/3", 0.5], ["Sn", "1f", "2/3", "1/3", 0.5], ["Cl", "6l", 0.0503, 0.3902, 0.2804]], "relaxed_in": "r²SCAN+U+rVV10 (U = 1 eV on Cr)", "starting_structure": "a calculated one from the Alexandria database"}, "ground_state": {"method": "r²SCAN+U+rVV10", "program": "dft", "energy_above_hull_meV_per_atom": 87, "band_gap_eV": 1.31, "band_gap_with_spin_orbit_eV": 1.31, "magnetic_order": "antiferromagnetic"}, "notes_on_the_results": {"notes": ["The gap with spin–orbit coupling is HSE06's, less the 0.01 eV that the coupling takes from the gap in r²SCAN+U+rVV10 on this structure."]}, "run_times": {"this_property": ["HSE06 single point with band energies (18 atoms, 18 k-points, bands at 6 k-points, spin-polarised): 2.5 min on 16 vCPUs (Intel Xeon)."]}}